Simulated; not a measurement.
{"subject": "Diffusion of one Mn adatom on Cu(100) under 1.5% of biaxial compression", "series": ["Adatoms on Cu(100) under 1.5% of biaxial compression, in which the adatom changes", "Mn adatoms on Cu(100), under strain, in which the biaxial strain changes"], "substrate": "The cell has Cu₈₀ and one adatom, in 9.92 × 9.92 Å at 90°, and is 22.6 Å high. It was cut from the fcc crystal (a = 3.561 Å in r²SCAN+rVV10), with close-packed rows along x, and its lowest 32 atoms are held. The clean slab was relaxed in each semilocal method, also from one random shake, which found nothing lower by over 0.02 eV. No other reconstruction was tried, whatever the real face does.", "method": {"r²SCAN+rVV10": "Plane-wave PAW in the DFT code, with a cutoff of 510 eV (the middle of a smooth one), 3 × 3 k-points centred on Γ, Gaussian smearing of 0.15 eV extrapolated to zero, and a dipole correction. Spin is collinear, with a free moment. Each site and saddle is converged to 0.03 eV/Å on DFT's own forces, and each saddle's DFT curvature along its path is negative or nearly zero, unless a doubt says otherwise. Forces had an SCF tolerance of 1e-6 eV an atom, which is looser than the default. Each energy had the default, and the program's search for lower electronic states.", "PBEsol": "Converged in the same way at its own lattice constant (+0.1%), with a cutoff of 420 eV. Its points began at r²SCAN+rVV10's, and it had no search of its own for other sites or paths.", "RPBE": "Converged in the same way at its own lattice constant (+3.2%), with a cutoff of 420 eV. Its points began at r²SCAN+rVV10's, and it had no search of its own for other sites or paths.", "search": "The learned potential PET-OMat-S v1.0.0, corrected to this case's 12 r²SCAN+rVV10 points, proposed the structures. From 3 unlike places it found 1 site and traced 1 path between sites, and 2 exchanges with one surface atom, of which DFT followed the lowest if it came within about 0.6 eV of the hops. Every energy here is DFT's, but which sites a saddle joins, and the stability of each point in other directions, rest on that corrected potential. An exchange that DFT didn't follow can still end far below the adatom's lowest site.", "left_out": "The energies have no zero-point or thermal part, and no spin–orbit coupling. The cell is neutral, and the surface has no defects but those named."}, "known_errors": ["No measurement on a strained, capped, alloyed or partly covered metal was compared. Against 87 measured barriers on flat faces, mostly of metals, r²SCAN+rVV10's median error is 26% (0.08 eV), more often too high than too low, which misses our mark of 20%. Between cases that share an adatom or a substrate and differ by over 0.1 eV, it has the right order in 169 of 186 pairs, with a mean error of 47% of the mean difference. The measurements have errors too, and those of different laboratories sometimes differ severalfold. On the 67 that all three have, the median errors are 25% in r²SCAN+rVV10, 26% in PBEsol and 19% in RPBE.", "Against 26 measured adsorption energies of metal atoms, nearly all on metals, r²SCAN+rVV10's median error is 26% (0.53 eV; always guessing the measured median gives 15%), and it binds too strongly in 21. That misses our mark of 10%.", "A harder search from other starts, begun on another potential, was made for 24 random cases of this sort. It changed none of 31 barriers by over 0.03 eV, and 2 more had a value in only one of the searches. Rearranged structures are only met by chance, and it met one over 0.1 eV below the usual search's lowest in 1 of those cases. In one its lowest site was 1.6 eV (20%) higher.", "In 15 random cases on flat metals, two more layers with a finer k-mesh and more vacuum changed barriers by a mean of 0.01 eV (2% of their mean size) and at most 0.03 eV, and adsorption energies by a mean of 0.04 eV (1% or less of their mean size) and at most 0.14 eV. In 1 case the larger cell gave no barrier. In one more the two cells' lowest sites were unlike structures, 2.8 eV apart.", "In 11 random cases on flat metals, a wider cell changed barriers by a mean of 0.01 eV (3% of their mean size) and at most 0.07 eV, and adsorption energies by a mean of 0.04 eV (1% of their mean size) and at most 0.11 eV. In one more the two cells' lowest sites were unlike structures, 1.1 eV apart."], "meanings": "An adsorption energy is from the clean slab and the free atom, and is negative where the atom binds. A barrier for hopping is the highest saddle on the lowest route that was found from the adatom's lowest site to a copy of it, less that site's energy. A structure counts as rearranged, and not as a site, if an atom of the slab has left its place, or if the adatom lies over 2 Å below where it would touch the slab from above (by covalent radii).", "energies_eV": {"barrier for hopping, in the easiest direction": {"r²SCAN+rVV10": 0.4, "PBEsol": 0.474, "RPBE": 0.39}, "adsorption energy": {"r²SCAN+rVV10": -2.831, "PBEsol": -3.049, "RPBE": -2.154}}, "agreement_between_methods": ["The barrier for hopping spans 0.084 eV among these 3 methods, or 20% of their mean size.", "The adsorption energy spans 0.895 eV among these 3 methods, or 33% of their mean size.", "They agree on the sign of each energy that more than one of them gives."], "rates_per_second": {"about": "At 25, 100, 250 and 400 °C, for crossing one copy of that saddle from the site that its barrier counts from, by transition-state theory with no tunnelling or recrossing. Every method takes r²SCAN+rVV10's prefactors, which treat the adatom alone, on a held slab, as a quantum harmonic oscillator. The prefactors haven't been checked against measurements, and an error of 0.1 eV in a barrier changes a rate 49-fold at 25 °C and 5.6-fold at 400 °C.", "hopping, in the easiest direction": {"prefactor": "3.3e12, 3.3e12, 3.3e12, 3.3e12 (from vibrations of 3.2, 3.2 and 5.1 THz at the site, and 3.0 and 5.4 THz across the saddle)", "r²SCAN+rVV10": "5.7e5, 1.3e7, 4.6e8, 3.3e9", "PBEsol": "3.2e4, 1.3e6, 8.9e7, 9.2e8", "RPBE": "8.4e5, 1.8e7, 5.7e8, 3.9e9", "fastest_over_slowest": "26, 14, 6.4, 4.3"}}, "routes_in_r²SCAN+rVV10": {"barrier for hopping, in the easiest direction": "Routes of this height span the whole plane. On the corrected potential one of them has 1 move, of 2.5 Å, and advances by (2.5, 0.0) Å."}, "sites_and_saddles_in_r²SCAN+rVV10": {"lowest site": {"place": "a fourfold hollow", "nearest_neighbours_A": "1 Cu at 2.51, 3 Cu at 2.52", "height_over_the_clean_slab's_outermost_atom_A": 1.81, "most_displaced_atom_of_the_slab": "Cu, by 0.03 Å", "adatom's_Bader_charge_e": 0.54, "adatom's_Hirshfeld_moment_muB": 4.78, "cell's_moment_muB": 4.83, "change_in_the_work_function_eV": -0.44, "atoms_around_the_adatom_A": "Mn 0.00 0.00 0.00; Cu -1.25 1.25 -1.79; Cu 1.25 1.25 -1.79; Cu -1.25 -1.25 -1.79; Cu 1.25 -1.25 -1.79; Cu 0.00 0.00 -3.61"}, "saddle of the hop": {"energy_over_the_lowest_site_eV": 0.4, "place": "a bridge", "nearest_neighbours_A": "2 Cu at 2.40", "height_over_the_clean_slab's_outermost_atom_A": 1.98, "most_displaced_atom_of_the_slab": "Cu, by 0.07 Å", "adatom's_Bader_charge_e": 0.53, "adatom's_Hirshfeld_moment_muB": 4.96, "cell's_moment_muB": 4.89, "change_in_the_work_function_eV": -0.52, "adatom's_rough_share_of_the_motion_along_the_path": 0.97, "atoms_around_the_adatom_A": "Mn 0.00 0.00 0.00; Cu 1.28 0.00 -2.03; Cu -1.27 0.00 -2.03; Cu 1.23 2.45 -1.93; Cu -1.23 2.45 -1.93; Cu 1.23 -2.45 -1.93; Cu -1.23 -2.45 -1.93; Cu 0.00 1.25 -3.78; Cu 0.00 -1.25 -3.78"}}, "clean_surface": {"work_function_eV": {"r²SCAN+rVV10": 4.64, "PBEsol": 4.67, "RPBE": 4.32}, "top_layer's_d_band_centre_from_the_Fermi_level_eV": {"r²SCAN+rVV10": {"Cu": -2.54}}}, "free_atom": {"moment_muB": {"r²SCAN+rVV10": 5.0, "PBEsol": 5.0, "RPBE": 5.0}}, "run_times": ["r²SCAN+rVV10 relaxation of a bulk metal in the DFT code (1 atoms): 8 s on 8 vCPUs (AMD EPYC).", "r²SCAN+rVV10 relaxation of a clean slab (80 atoms): 369 s on 16 vCPUs (AMD EPYC).", "search for sites and paths on the learned potential PET-OMat-S v1.0.0 (81 atoms): 127 s on 8 vCPUs (Intel Xeon).", "r²SCAN+rVV10 single points that steer the search in the DFT code, 4 runs (81 atoms): 11 to 23 s each on one H100.", "search for sites and paths on the learned potential PET-OMat-S v1.0.0, corrected to the DFT points so far, 2 runs (81 atoms): 164 to 176 s each on 8 vCPUs (AMD EPYC).", "r²SCAN+rVV10 points that settle a minimum, and its search for lower states, in the DFT code (81 atoms): 50 s on one H100.", "r²SCAN+rVV10 points that settle a saddle, and its search for lower states, in the DFT code (81 atoms): 53 s on one H100.", "r²SCAN+rVV10 single point of a clean slab, with the search for lower states, in the DFT code (80 atoms): 1,040 s on 16 vCPUs (Intel Xeon).", "r²SCAN+rVV10 states of a free atom in the DFT code (1 atoms): 39 s on 8 vCPUs (AMD EPYC).", "r²SCAN+rVV10 single points for the adatom's vibrations in the DFT code, 2 runs (81 atoms): 35 to 37 s each on one H100.", "PBEsol relaxation of a bulk metal in the DFT code (1 atoms): 7 s on 8 vCPUs (AMD EPYC).", "PBEsol relaxation of a clean slab, 2 runs (80 atoms): 28 to 242 s each on 16 vCPUs (AMD EPYC).", "PBEsol single point of a clean slab, with the search for lower states, in the DFT code (80 atoms): 342 s on 16 vCPUs (AMD EPYC).", "PBEsol states of a free atom in the DFT code (1 atoms): 10 s on 8 vCPUs (AMD EPYC).", "PBEsol points that settle a minimum, and its search for lower states, in the DFT code (81 atoms): 29 s on one H100.", "PBEsol points that settle a saddle, and its search for lower states, in the DFT code (81 atoms): 30 s on one H100.", "RPBE relaxation of a bulk metal in the DFT code (1 atoms): 6 s on 8 vCPUs (AMD EPYC).", "RPBE relaxation of a clean slab, 2 runs (80 atoms): 22 to 337 s each on 16 vCPUs (AMD EPYC).", "RPBE single point of a clean slab, with the search for lower states, in the DFT code (80 atoms): 310 s on 16 vCPUs (AMD EPYC).", "RPBE states of a free atom in the DFT code (1 atoms): 13 s on 8 vCPUs (AMD EPYC).", "RPBE points that settle a minimum, and its search for lower states, in the DFT code (81 atoms): 38 s on one H100.", "RPBE points that settle a saddle, and its search for lower states, in the DFT code (81 atoms): 34 s on one H100."]}